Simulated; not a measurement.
{"formula": "LaPdSn5", "space_group": "P4/mmm", "property": "plasma frequency and Fermi velocity", "method": {"name": "r²SCAN", "program": "The DFT code and BoltzTraP2 26.3.1", "known_error": "In our tests on 28 metals, its plasma frequencies missed the measured ones by 13% in the median and were mostly too high, most of all in the magnets Fe and FeSn, at 1.7 and 2.6 times the measured."}, "notes": ["BoltzTraP2 interpolated the bands from 1785 irreducible k-points. The sums over the Fermi surface are at 300 K, without spin–orbit coupling. The plasma frequency is Drude's, unscreened. All electrons are taken to have one mean free path λ, which isn't calculated. Correlations that make electrons heavier are left out.", "The remaining notes are on the crystal's structure and ground state.", "r²SCAN puts grey tin, the reference for Sn, about 0.1 eV per atom too far below white tin, the metal (against the real difference in Mehl et al., arXiv:2010.07168). So a metal's formation energy can be about 0.1 eV too high for each Sn atom, as our fit to measured intermetallics also finds, with a wide scatter. That changes its energy above the hull only where elemental Sn is a competing phase."], "values": {"plasma_frequency_eV": 5.14, "rms_fermi_velocity_1e5_m_per_s": 7.38, "resistivity_times_mean_free_path_1e-16_ohm_m2": 14.9, "lowest_plasma_frequency_eV": 5.02, "highest_plasma_frequency_eV": 5.19, "resistivity_times_mean_free_path_along_best_axis_1e-16_ohm_m2": 14.3, "resistivity_times_mean_free_path_along_worst_axis_1e-16_ohm_m2": 15.3}, "structure": {"cell": {"a": 4.777, "c": 7.888}, "sites": [["La", "1a", 0, 0, 0], ["Pd", "1b", 0, 0, 0.5], ["Sn", "1c", 0.5, 0.5, 0], ["Sn", "4i", 0, 0.5, 0.3057]], "relaxed_in": "r²SCAN", "starting_structure": "a calculated one from the Alexandria database"}, "ground_state": {"method": "r²SCAN", "program": "dft", "energy_above_hull_meV_per_atom": 115, "magnetic_order": "none"}, "notes_on_the_results": {"notes": ["The plasma frequency is 5.19 eV in the ab plane and 5.02 along c, with a root mean square of 5.14. On their own k-mesh, these sums have 0.48 states per eV and atom at the Fermi level.", "The resistivity times λ is 15.3 × 10⁻¹⁶ Ω m² in the ab plane and 14.3 along c, with a harmonic mean of 14.9."]}, "run_times": {"this_property": ["r²SCAN single point with band energies, 2 runs (7 atoms, 256 k-points): 12 s (bands at 50 k-points) and 19 s (bands at 126 k-points) on 4 vCPUs (AMD EPYC).", "r²SCAN single point with band energies, 7 runs (7 atoms, 256 k-points): from 9 s (bands at 288 k-points) to 28 s (bands at 1,785 k-points) on 16 vCPUs (AMD EPYC), summing to 1.7 min.", "BoltzTraP2, band interpolation and Boltzmann transport, 5 runs (7 atoms): from 4 s (5 bands, 50 irreducible k-points) to 30 s (6 bands, 1,785 irreducible k-points) on 4 vCPUs (AMD EPYC), summing to 55 s.", "Together these used 33 vCPU-minutes."]}}